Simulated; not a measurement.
{"film": "amorphous Ga₂O₃", "defect": "one added H", "method": "Plane-wave PAW DFT in VASP 6.6.1, with the potentials In_d, Ga_d_GW, Zn, O and H, at 450 eV, in a periodic amorphous cell of about 72 metal atoms, made self-consistent at the one k-point (¼, ¼, ¼). Each run begins with a rough one in PBEsol, which in a charged cell gives a BRMIX warning, as it starts from neutral atoms. Every run is a single point at a structure that r²SCAN relaxed in our DFT code, in a cell that a learned potential had quenched. A defect's structure is a minimum from a search about one site. It needn't be the lowest there, nor its charge the stable one. The cell has one defect for about 100 O, and a uniform background cancels any charge. Its O are matched to the perfect film's by the least movement, which also names any vacant site, and a distance from the defect is from the nearest of that site and its H. r²SCAN and LAK are meta-GGAs, and HSE06 is a screened hybrid. A shift is a core electron's binding energy, as XPS sees it, less its element's mean in the perfect cell. An initial-state shift has no hole, and is that of the depth of r²SCAN's 1s level, for the metals too. A shift with the hole comes from the cost in total energy of taking an electron from one atom's O 1s, In 3d, Ga 2p or Zn 2p shell and out of the cell, while the valence electrons relax, without spin, and the atoms and the other core electrons are held. That cost less the 1s level's depth is set against its mean over eight O, or two atoms of that metal, drawn at random from the perfect cell, and the difference is added to the initial-state shift. A defect's cell is aligned with the perfect one on the levels of the half of the atoms that lie furthest from the defect. The atoms described are any hydroxyl's O, the nearest metal to any H on metal and, where electrons are trapped, the nearby metal or pair of metals whose spheres gain most s electrons in r²SCAN. Beside an H, those must also match the metals that hold the electrons in our DFT code. If that leaves no O or no metal, the most changed one is added, which is that within 4 Å whose 1s level the defect moves most, up or down. In, Ga and Zn count as bonded to O within 2.65, 2.35 and 2.5 Å, and to H within 2.45, 2.2 and 2.25, and H to O within 1.3.", "film's_making": "The film is modelled by 8 cubic, periodic and stoichiometric cells of 180 atoms, with no surface and no hydrogen of their own. A learned potential cooled each from a melt, at 10 K/ps from 1,900 to 700 K, at no pressure. r²SCAN relaxed the cells to zero pressure, though a cube keeps a shear stress of about 1 GPa, and aged them: it put a vacancy (neutral, and +2) or a proton at each O, or a hydride beside each metal atom, relaxed, undid that and relaxed again, and kept any form that was over 0.04 eV lower with no O–O or metal–metal bond. A wider search can still find lower ones. A sputtered or ALD film isn't made so, and its structure may differ.", "known_errors": "An initial-state shift can have the wrong sign beside a defect: in our first 450 or so defects, r²SCAN's hole added 0.4 to 1.0 eV at a hydroxyl, and took 0.3 to 1.0 eV from a metal with trapped electrons, 0.2 ± 0.1 from a hydride's metal and 0.1 ± 0.2 from an O beside a vacancy. Beside a charged defect that was alone, with no free carriers, the shifts would be roughly 0.2 eV higher for each positive charge and lower for each negative one, which can be 100% of them, and that isn't added. The few drawn atoms leave the zero of the shifts with a hole unsure by about 0.04 eV, or 8% of a shift of 0.5 eV. In five defects' cells, a cutoff of 600 eV or four k-points moved r²SCAN's shifts by at most 0.01 eV, or 2% of their mean size. Between gases, such shifts were within about 5% of those of PySCF with all electrons, though each metal had only two or three gases. No larger cell was tried, and no second code has repeated a film.", "lab_check": "Against hydroxyls' measured O 1s shifts in eight crystalline hydroxides and oxyhydroxides, r²SCAN's were 14% (0.16 eV) off on average, mostly too small, which passes our bar of 25%. LAK's and HSE06's were 12% off. In amorphous InGaZnO₄, ZnGa₂O₄ and ZnAl₂O₄, seven separations of O 1s from a metal's line, less the same in that metal's own oxide, were 92% (0.23 eV) off in r²SCAN, which misses that bar, though the sources themselves scatter by 0.1 to 0.3 eV. The shifts of metal–metal bonds in GaSe and InSe had the right sign and were 33% too small, but are too few for a test. No shift at a vacancy or a hydride was checked.", "series": "XPS shifts: added H atoms in amorphous Ga₂O₃", "cell": {"name": "cell 1, site 80", "atoms_with_no_defect": "Ga72 O108", "side_Å": 12.95, "film's_density_g/cm³": 5.26}, "charge": "−1", "hydrogen_is": "a hydroxyl", "atoms_within_4_Å_of_the_defect_or_described_below,_by_their_numbers_in_this_cell,_xyz_in_Å": "H 180: 0.00 0.00 0.00; O 170: -0.03 -1.00 0.04; O 151: -0.04 1.48 -0.53; Ga 18: -1.24 -1.85 -1.26; Ga 53: -1.21 1.24 -1.97; Ga 5: 0.46 -1.91 1.94; Ga 71: 1.62 -2.10 -0.77; Ga 25: 1.75 1.63 -1.64; Ga 22: -0.48 2.88 0.61; O 152: -2.17 -0.38 -2.05; O 159: 2.50 -0.64 -1.57; O 82: 0.46 -2.07 -2.24; O 88: 0.61 0.85 -2.96; O 104: -1.22 -1.13 2.74; O 175: 0.78 2.50 1.91; O 166: 2.81 1.79 -0.18; O 164: 0.74 -3.22 0.49; O 80: -2.32 -2.57 0.11; Ga 31: 2.32 -0.39 2.56; Ga 42: 1.42 -0.77 -3.34; O 155: -2.47 2.52 -1.20; O 100: -2.20 2.86 1.34", "about_this_form": ["Its H is bonded as at charge +1, and metals nearby trap the two further electrons. Except in Ga-rich films with no In, such forms nearly always lie over their site's form at +1 in HSE06, even with the Fermi level at the conduction edge."], "atoms": [{"line": "O 1s of atom 170", "is": "a hydroxyl's O", "neighbours_(and_how_many_O_each_metal_has)": "Ga at 1.97 Å (5 O), Ga at 2.14 Å (5 O), Ga at 2.16 Å (4 O); H at 1.001 Å", "from_the_defect_Å": 1.0, "in_the_perfect_film": "Ga at 1.86 Å (4 O), Ga at 1.87 Å (4 O), Ga at 1.90 Å (4 O)", "moved_from_there_Å": 2.01, "initial-state_shift_in_r²SCAN_eV": 0.2, "of_which_the_change_from_the_perfect_film_eV": -0.55, "shift_with_the_hole_eV": {"r²SCAN": 0.37, "LAK": 0.43, "HSE06": 0.36}}, {"line": "Ga 2p of atom 31", "is": "a metal with a share of the trapped electrons", "neighbours": "O at 1.88, 1.90 and 1.91 Å; nearest metal Ga at 2.49 Å", "from_the_defect_Å": 3.48, "in_the_perfect_film": "O at 1.83, 1.84, 1.85 and 1.87 Å; nearest metal Ga at 3.07 Å", "moved_from_there_Å": 0.21, "s_electrons_gained_in_r²SCAN": 0.12, "initial-state_shift_in_r²SCAN_eV": -0.45, "of_which_the_change_from_the_perfect_film_eV": -0.49, "shift_with_the_hole_eV": {"r²SCAN": -0.88, "LAK": -0.93, "HSE06": -0.94}}, {"line": "Ga 2p of atom 5", "is": "a metal with a share of the trapped electrons", "neighbours": "O at 1.96, 1.98, 2.01 and 2.16 Å; nearest metal Ga at 2.49 Å", "from_the_defect_Å": 2.76, "in_the_perfect_film": "O at 1.82, 1.87, 1.87 and 1.90 Å; nearest metal Ga at 3.02 Å", "moved_from_there_Å": 0.49, "s_electrons_gained_in_r²SCAN": 0.06, "initial-state_shift_in_r²SCAN_eV": 0.05, "of_which_the_change_from_the_perfect_film_eV": -0.22, "shift_with_the_hole_eV": {"r²SCAN": -0.41, "LAK": -0.39, "HSE06": -0.46}}], "other_atoms_within_4_Å": {"columns": "the atom (and its neighbours), its distance from the defect in Å, its initial-state shift in r²SCAN, and the change in that from the perfect film, in eV", "rows": ["O 151 (Ga3) 1.58 -0.07 0.28", "Ga 18 (5 O, was 4 O) 2.56 0.17 0.01", "Ga 53 (5 O) 2.62 -0.04 0.11", "Ga 71 (5 O, was 4 O) 2.76 0.01 -0.30", "Ga 25 (5 O, was 6 O) 2.90 -0.38 0.10", "Ga 22 (4 O) 2.98 -0.21 0.15", "O 152 (Ga3) 3.01 0.69 -0.03", "O 159 (Ga3, was Ga4) 3.02 -0.28 -0.18", "O 82 (Ga4, was Ga3) 3.09 -0.19 -0.24", "O 88 (Ga4) 3.14 0.01 0.14", "O 104 (Ga3) 3.21 -0.31 -0.51", "O 175 (Ga3) 3.24 -0.18 0.03", "O 166 (Ga3) 3.33 -0.46 0.01", "O 164 (Ga3) 3.34 0.05 -0.21", "O 80 (Ga3) 3.47 0.11 -0.13", "Ga 42 (5 O) 3.71 -0.07 -0.19", "O 155 (Ga3) 3.73 -0.51 0.04", "O 100 (Ga3) 3.85 0.20 0.10"]}, "initial-state_shifts_in_r²SCAN_of_the_cell's_107_O_other_than_a_hydroxyl's": {"mean_change_from_the_perfect_film_of_the_12_within_4_Å_eV": -0.06, "greatest_eV": {"here": 0.82, "at_the_same_sites_in_the_perfect_film": 0.74}, "number_over_+0.8_eV": {"here": 1, "at_the_same_sites_in_the_perfect_film": 0}}, "rough_addition_to_the_shifts_beside_the_defect_if_it_were_alone,_with_no_background_or_free_carriers,_as_a_point_charge_in_the_film's_calculated_static_permittivity_eV": -0.24, "mean_seconds_for_one_hole_on_16_vCPUs,_with_the_last_two_starting_from_r²SCAN's_orbitals": {"the start in PBEsol": 299, "r²SCAN": 414, "LAK": 449, "HSE06": 2945}, "run_times": ["r²SCAN ground state, with core levels and field gradients, in VASP, 2 runs (180 to 181 atoms): 492 to 758 s each on 16 vCPUs (AMD EPYC).", "single points with a core hole in r²SCAN, then LAK, then HSE06, in VASP, 3 runs (181 atoms): 3,420 to 4,690 s each on 16 vCPUs (AMD EPYC, Intel Xeon).", "LAK ground state, with core levels and field gradients, in VASP (181 atoms): 793 s on 16 vCPUs (Intel Xeon).", "HSE06 ground state, with core levels and field gradients, in VASP (181 atoms): 4,256 s on 16 vCPUs (Intel Xeon)."]}